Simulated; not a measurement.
{"formula": "TiVPd14", "space_group": "P4/mmm", "property": "magnetic ground state among collinear orders", "method": {"name": "r²SCAN", "program": "dft", "known_error": "On metals of V to Ni other than oxides and halides in our tests, it told rightly whether a magnet has a net moment or is an antiferromagnet in 82 of 96, made strong magnets' net moments 14% too large on average, and gave moments to 13 of 22 that have no magnetic order. Its competing phases and elements may have used any of our builds. Put on one zero, their energies agreed within 0.13 meV per atom in nine of ten, but about one magnetic run in fifty ended in another state."}, "notes": ["The moments are spins alone, and a site's is that within a sphere whose radius is about 0.4 of its atom's shortest bond.", "A label such as Pd1 counts that element's sites, in the structure's order.", "The polarisation is averaged over about 0.1 eV.", "Moments that are too large can reverse the polarisation's sign, as they do in iron.", "In our tests r²SCAN made most magnetic metals' net moments too large, a few by over half. A weak moment can be several times too large, and even a large one may not be real."], "caution": "Some of these results are doubtful; see the notes after them.", "structure": {"cell": {"a": 5.502, "c": 7.811}, "sites": [["Ti", "1a", 0, 0, 0], ["V", "1c", 0.5, 0.5, 0], ["Pd", "1b", 0, 0, 0.5], ["Pd", "1d", 0.5, 0.5, 0.5], ["Pd", "2e", 0, 0.5, 0.5], ["Pd", "2f", 0, 0.5, 0], ["Pd", "8r", 0.2505, 0.2505, 0.2413]], "relaxed_in": "r²SCAN", "starting_structure": "a calculated one from the Alexandria database"}, "values": {"magnetic_order": "ferromagnetic", "kind_of_order_is_decided_in_this_method": false, "net_moment_μB_per_formula_unit": 1.2, "magnetisation_T": 0.059, "site_moments_μB": {"V": 1.47, "Pd1": -0.06, "Pd2": 0.05, "Pd3": -0.05, "Pd4": -0.05, "Pd5": -0.04}, "spin_polarisation_at_fermi_level_percent": 14, "list_of_orders": [{"order": "parallel spins", "energy_meV_per_magnetic_atom": 0}, {"order": "spins opposed in none of the V–V pairs at 5.50 Å and all at 7.81 Å", "energy_meV_per_magnetic_atom": 0.2}, {"order": "spins opposed in all of the V–V pairs at 5.50 Å and all at 7.81 Å", "energy_meV_per_magnetic_atom": 3.8}, {"order": "spins opposed in half of the V–V pairs at 5.50 Å and none at 7.81 Å", "energy_meV_per_magnetic_atom": 14.5}]}, "ground_state": {"method": "r²SCAN", "program": "dft", "energy_above_hull_meV_per_atom": 23}, "notes_on_the_results": {"notes": ["By their coarse meshes of k-points, the list's energies can be several meV off.", "The magnetic order is undecided, since the lowest states are too close to rank with confidence. One of them has opposed spins and no net moment, and the values are for another.", "This is the lowest state found from eight collinear starts. The list's distances and energies, per V, are from rougher runs with fewer k-points, on the structure relaxed from parallel spins. With the two compared states relaxed and with the full k-points, the best other state (spins opposed in all of the pairs at 5.50 Å and all at 7.81 Å) lies 2.1 meV per V higher. The list leaves out further states, from +15.4 up."]}}